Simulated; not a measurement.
{"formula": "CaPb2SnBr8", "space_group": "P2/m", "property": "Mössbauer parameters", "of": {"nucleus": "119Sn"}, "method": {"name": "r²SCAN+rVV10", "program": "dft", "known_error": "In our tests its isomer shifts missed 27 measured ones by 0.12 mm/s on average, and its splittings were typically a quarter off, and too large for tin(II)."}, "notes": ["The parameters are for atoms at rest. Velocities are for the γ ray of 23.87 keV. The splitting has the sign of eQVzz, for the excited level's tabulated quadrupole moment Q of −132 mb (Stone, IAEA, INDC(NDS)-0833, 2021).", "The isomer shift is against CaSnO₃ or SnO₂, from the density at the nucleus by a straight line that is fitted to the measured shifts of 27 sites. How well it ranks similar crystals hasn't been tested.", "Spin–orbit coupling is left out, which can move the gradients at and beside Pb and Sn. In our tests it moved some heavy elements' by next to nothing, and Bi's in Bi₂Se₃ by over half.", "Where the asymmetry is near 1, the signs and Vzz's axis say little.", "The remaining notes are on the crystal's structure and ground state.", "Without spin–orbit coupling, the gap in r²SCAN+rVV10 of a halide of Tl or Pb is typically about 10% too narrow.", "With spin–orbit coupling a gap in r²SCAN+rVV10 is usually too narrow, so it needn't be nearer the real one than the gap without."], "structure": {"cell": {"a": 6.703, "b": 8.82, "c": 7.046, "beta": 90.16}, "sites": [["Ca", "1a", 0, 0, 0], ["Pb", "2l", 0.5, 0.2475, 0.5], ["Sn", "1b", 0, 0.5, 0], ["Br", "2m", 0.2377, 0, 0.6574], ["Br", "2n", 0.2431, 0.5, 0.6508], ["Br", "4o", 0.246, 0.2442, 0.144]], "relaxed_in": "r²SCAN+rVV10", "starting_structure": "a calculated one from the Alexandria database"}, "values": {"sites": {"Sn": {"isomer_shift_mm_per_s": 4.22, "quadrupole_splitting_mm_per_s": 0.18, "Vzz_1e21_V_per_m2": -1.87, "asymmetry": 0.95, "Vzz_axis": "along b"}}}, "ground_state": {"method": "r²SCAN+rVV10", "program": "dft", "energy_above_hull_meV_per_atom": 41, "magnetic_order": "none"}, "notes_on_the_results": {"notes": ["By Löwdin's projections, Sn's valence shell holds 1.95 s and 1.42 p electrons, of which the p orbital along the axis of Vzz holds 0.49 electrons, and the two across it 0.47 each on average. These counts move charge from anions to cations, so they compare only between sites with like neighbours, and to about 0.03 electron. In our tests an imbalance of under 0.2 electron followed the gradient poorly. In a few test crystals an s electron was worth about +3.6 mm/s of shift, and a p electron −0.4."]}, "run_times": {"this_property": ["r²SCAN+rVV10 single point with electric field gradients (12 atoms, 96 k-points): 13 s on 16 vCPUs (Intel Xeon).", "r²SCAN+rVV10 single point (12 atoms, 96 k-points): 17 s on 16 vCPUs (Intel Xeon).", "Together these used 8.0 vCPU-minutes."]}}